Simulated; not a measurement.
{"formula": "Zr3Al3C5", "space_group": "P6_3/mmc", "property": "Raman spectrum", "method": {"name": "harmonic modes at Γ, from force constants by perturbation theory in r²SCAN", "program": "The DFT code, with our own scripts for the modes and their symmetries", "known_error": "In our tests on 8 metals, half of 23 measured Raman lines were met within 2.1%, but three were 13 to 15% off."}, "notes": ["The lines' areas aren't calculated.", "The k-points can move a metal's low modes far: in our tests a denser mesh raised one by half in one metal, and made a large imaginary one real in another."], "caution": "Some of these results are doubtful; see the notes after them.", "values": {"lines_allowed_by_symmetry": 14, "strongest_line_cm-1": null, "strongest_line_percent_of_area": null, "strongest_line_efficiency_1e-9_per_cm_per_sr": null, "total_efficiency_1e-9_per_cm_per_sr": null, "lines": [{"frequency_cm-1": 194, "symmetry": "A1g", "kinetic_energy_and_motion": "Zr 81%"}, {"frequency_cm-1": 409, "symmetry": "A1g", "kinetic_energy_and_motion": "Al 61%, C 24%, Zr 16%"}, {"frequency_cm-1": 522, "symmetry": "E2g", "kinetic_energy_and_motion": "C 94%"}, {"frequency_cm-1": 588, "symmetry": "E1g", "kinetic_energy_and_motion": "C 79%, Al 21%; stretches Al–C"}, {"frequency_cm-1": 589, "symmetry": "E2g", "kinetic_energy_and_motion": "C 79%, Al 21%; stretches Al–C"}, {"frequency_cm-1": 619, "symmetry": "A1g", "kinetic_energy_and_motion": "C 86%"}, {"frequency_cm-1": 638, "symmetry": "A1g", "kinetic_energy_and_motion": "C 80%, Al 19%"}, {"frequency_cm-1": 790, "symmetry": "E2g", "kinetic_energy_and_motion": "C 72%, Al 28%; stretches Al–C"}], "other_lines_cm-1": [83, 120, 163, 242, 282], "optical_modes_by_where_symmetry_allows_them": {"Raman": "4A1g + 4E1g + 6E2g", "infrared": "6A2u + 6E1u", "neither Raman nor infrared": "6B1g + 5B2u + 5E2u"}}, "structure": {"cell": {"a": 3.348, "c": 27.636}, "sites": [["Zr", "2a", 0, 0, 0], ["Zr", "4f", "1/3", "2/3", 0.5955], ["Al", "2b", 0, 0, 0.25], ["Al", "4f", "1/3", "2/3", 0.1774], ["C", "2c", "1/3", "2/3", 0.25], ["C", "4e", 0, 0, 0.1525], ["C", "4f", "1/3", "2/3", 0.0502]], "relaxed_in": "r²SCAN", "starting_structure": "a calculated one from the Materials Project"}, "ground_state": {"method": "r²SCAN", "program": "dft", "energy_above_hull_meV_per_atom": 0, "magnetic_order": "none"}, "notes_on_the_results": {"notes": ["Of the 14 lines, 8 are described in full, and 1 of the highest isn't listed at all.", "In r²SCAN the crystal has no gap, so any laser would be in resonance.", "Its harmonic spectrum, by frozen waves, has a mode of 53i cm⁻¹ at M, so the crystal may distort at 0 K, and all of this is for the undistorted structure."]}, "run_times": {"this_property": ["r²SCAN DFPT Γ-point phonons with their ground state (22 atoms, 450 k-points): 13 min on 16 vCPUs (AMD EPYC)."]}}